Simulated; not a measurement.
{"formula": "RbMgBi", "space_group": "P4/nmm", "property": "band gap", "method": {"name": "HSE06, without phonons or spin–orbit coupling, but for the values that name the coupling", "program": "dft", "known_error": "In our tests on 56 compounds of Tl, Pb or Bi, HSE06 without spin–orbit coupling missed the measured gap by 0.5 eV on average, and was usually too wide."}, "notes": ["The change that spin–orbit coupling makes to the gap is from HSE06 made self-consistent with it.", "The gap with the coupling is the one to compare with measurement.", "In our tests on 16 gaps under 4 eV, HSE06 with the coupling was 0.2 eV narrower than measured on average, and it can be 1 eV narrower in an ionic crystal.", "The remaining notes are on the crystal's structure and ground state.", "The ground state's two gaps alone don't show whether spin–orbit coupling has inverted the bands."], "caution": "Some of these results are doubtful; see the notes after them.", "values": {"band_gap_eV": 0.95, "gap_type": "indirect", "valence_top_at": "Z", "conduction_bottom_at": "Γ", "least_direct_gap_eV": 1.0, "least_direct_gap_at": "Γ", "band_gap_with_spin_orbit_eV": 0.32, "least_direct_gap_with_spin_orbit_eV": 0.39}, "structure": {"origin_choice": 2, "cell": {"a": 4.945, "c": 8.63}, "sites": [["Rb", "2c", 0.25, 0.25, 0.352], ["Mg", "2a", 0.75, 0.25, 0], ["Bi", "2c", 0.25, 0.25, 0.8043]], "relaxed_in": "r²SCAN+rVV10", "starting_structure": "a calculated one, made by putting other elements into a structure from the Materials Project or the Crystallography Open Database and relaxing it with the learned potential PET-OMat"}, "ground_state": {"method": "r²SCAN+rVV10", "program": "dft", "energy_above_hull_meV_per_atom": 0, "band_gap_eV": 0.85, "band_gap_with_spin_orbit_eV": 0.3, "magnetic_order": "none"}, "notes_on_the_results": {"notes": ["In so narrow a gap the coupling may have inverted the bands, which this calculation doesn't check."]}, "run_times": {"this_property": ["HSE06 single point (6 atoms, 64 k-points): 10 s on 16 vCPUs (Intel Xeon).", "HSE06+SOC single point (6 atoms, 64 k-points): 1.8 min on 16 vCPUs (Intel Xeon).", "Together these used 32 vCPU-minutes."]}}